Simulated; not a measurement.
{"material": "Fd-3m ZrW₂(111) on Fm-3m Pd(111)", "family": "joints between two conductors", "design": {"substrate": "Pd", "film": "ZrW2", "fit": 1}, "method": "One abrupt interface between two stoichiometric slabs in vacuum, at 0 K, with the film strained to the substrate. Indices are on the axes of each space group's standard setting. Each crystal was relaxed beforehand in r²SCAN+rVV10 in VASP. The learned potential PET-MAD ranked its faces and endings, and with D3 chose the arrangement, and but for magnetic metals and some other magnets set the film's thinning and inner displacements and each slab's far face, which DFT holds as they are. r²SCAN+rVV10 in our DFT code (PAW, 480 eV, dipole correction) relaxed up to 6 Å on each side of the interface, and the same atoms of each slab alone, for up to three pairs of endings. The values are those of the pair with the highest work of separation less the cost of its two cuts, which is the potential's less what the bare slabs gain in DFT.", "check_against_measurements": {"summary": "The works were compared with published values for 30 pairs. The 6 pairs of solid elements, whose values rest on estimated surface energies, were 0.27 J/m² off (root mean square), but the 24 of a metal on a carbide, nitride or boride, mostly measured as liquid drops and then raised by 28% (the median by which the solid metals' calculated surface energies exceed their liquids' measured surface tensions), were 1.3 J/m² too high on average, and their differences hardly beat predicting none (1.15 against 1.26 J/m²). The work functions of 41 faces, nearly all of elements, were 0.31 eV off, and 0.11 eV too low on average. Works between other compounds, and the distance, are unchecked. About a fifth of the library was added after this comparison: most of its magnets, ordered alloys and semimetals, every crystal of over 24 atoms, and those with Pr, Nd or a noble gas.", "properties": {"work of separation": {"bar": "missed, with an error in a change of 1.18 J/m², against a bar of 0.45 and 1.44 for predicting no change", "least_change_taken_as_resolved": "1.45 J/m²"}, "contact potential": {"bar": "missed, with an error in a change of 0.41 eV, against a bar of 0.30 and 0.82 for predicting no change", "least_change_taken_as_resolved": "0.45 eV"}}}, "warnings": ["Nothing tests how far the two crystals would react in time, or whether this interface could be grown. Other faces, endings or oxygen contents can give very different values."], "substrate": {"formula": "Pd", "space_group": "Fm-3m", "lattice_lengths_A": [3.897, 3.897, 3.897], "face": "(111)", "cells_in_the_ending": 1, "outer_planes_before_relaxing": "Pd, Pd at 2.3 Å", "bare_work_function_eV": 5.33}, "film": {"formula": "ZrW2", "space_group": "Fd-3m", "lattice_lengths_A": [7.607, 7.607, 7.607], "face": "(111)", "cells_in_the_ending": 1, "outer_planes_before_relaxing": "W₃, Zr at 1.6 Å, W at 2.2 Å, Zr at 2.7 Å", "on_the_relaxed_bare_face": "each element's outermost atom lies at a depth of 0.0 Å for W and 1.4 Å for Zr", "note": "The lattice lengths are the unstrained crystal's, and the bare levels the strained film's.", "bare_work_function_eV": 4.95}, "fit": "1 cell of ZrW₂(111) on 4 of Pd(111), with [01-1] along [10-1], in 26.3 Å² and 42 atoms; the film is strained by +2.5% and +2.5% in the plane and −1.7% along its normal", "values": {"work_of_separation_J_per_m2": 5.68, "shortest_distance_across_A": 2.64, "contact_potential_eV": -0.39}, "standard_errors": {}, "definitions": {"work_of_separation_J_per_m2": "The energy to part the interface into two relaxed slabs, with the film still strained.", "shortest_distance_across_A": "The shortest distance between an atom of the substrate and one of the film.", "contact_potential_eV": "The film's work function less the substrate's, on the bare faces that join."}, "search": ["the learned potential PET-MAD, with D3's dispersion, relaxed 48 placings of 3 pairs of endings, and has a work of separation of 5.62 J/m² for this one", "ZrW₂ ends, before relaxing and in one cell of its face, in W₃, Zr at 1.6 Å, W at 2.2 Å, Zr at 2.7 Å"], "other_endings": ["in the same DFT with ZrW₂ ending in Zr, W at 0.5 Å, Zr at 1.1 Å, W₃ at 2.7 Å, which ranks 0.62 J/m² behind: contact potential −1.87 eV and work of separation 5.09 J/m², with a bare work function of 3.46 eV for ZrW₂ and Zr–Pd nearest across (its joined cell's furthest atom, of Pd, moved 0.34 Å)", "in the same DFT with ZrW₂ ending in Zr, W₃ at 1.6 Å, which ranks 1.83 J/m² behind: contact potential −2.34 eV and work of separation 4.08 J/m², with a bare work function of 2.99 eV for ZrW₂ and Zr–Pd nearest across (its joined cell's furthest atom, of Pd, moved 0.87 Å)"], "bonding": "shortest distance across 2.64 Å (W–Pd, the film's atom first); contacts within 1.17 times their covalent radii and 0.7 Å of both atoms' shortest: W–Pd 34.2 per nm² at 2.64–2.69 Å", "structure": {"cell_A": [[5.512, 0.0, 0.0], [-2.756, 4.773, 0.0], [0.0, 0.0, 38.4]], "symbols": "Pd Pd Pd Pd Pd Pd Pd Pd Pd Pd Pd Pd Pd Pd Pd Pd Pd Pd Pd Pd Pd Pd Pd Pd Zr W Zr W W W Zr W Zr W W W Zr W Zr W W W", "substrate_atoms": 24, "positions_from_the_learned_potential_A": [[1.38, 0.8, 6.98], [0.0, 1.59, 9.24], [-1.38, 2.39, 11.46], [1.38, 0.8, 13.69], [-0.0, 1.58, 15.93], [-2.73, 4.75, 18.22], [0.0, 3.18, 6.98], [-1.38, 3.97, 9.24], [2.76, 4.77, 11.46], [-0.0, 3.18, 13.69], [-1.38, 3.97, 15.93], [-1.38, 2.41, 18.22], [4.14, 0.8, 6.98], [2.76, 1.59, 9.24], [1.38, 2.39, 11.46], [4.13, 0.8, 13.69], [2.75, 1.59, 15.94], [-0.03, 4.75, 18.22], [2.76, 3.18, 6.98], [1.38, 3.97, 9.24], [0.0, 4.77, 11.46], [2.75, 3.18, 13.69], [1.37, 3.98, 15.93], [1.37, 2.37, 18.21], [-1.39, 3.97, 31.42], [4.12, 0.78, 30.93], [1.38, 2.38, 30.46], [4.13, 2.38, 28.93], [2.75, 4.76, 28.93], [-0.01, 4.76, 28.93], [1.37, 2.37, 27.29], [-1.39, 3.96, 26.76], [4.12, 0.78, 26.22], [1.37, 0.78, 24.59], [-0.01, 3.17, 24.59], [2.75, 3.17, 24.59], [4.13, 0.78, 22.99], [1.37, 2.37, 22.44], [-1.38, 3.96, 21.86], [1.37, 4.0, 20.35], [2.78, 1.56, 20.35], [-0.04, 1.56, 20.35]], "relaxed_positions_A": [[1.38, 0.8, 6.98], [0.0, 1.59, 9.24], [-1.38, 2.39, 11.46], [1.36, 0.8, 13.71], [-0.02, 1.59, 15.96], [-2.75, 4.76, 18.26], [0.0, 3.18, 6.98], [-1.38, 3.97, 9.24], [2.76, 4.77, 11.46], [-0.01, 3.19, 13.71], [-1.39, 3.98, 15.96], [-1.38, 2.4, 18.27], [4.14, 0.8, 6.98], [2.76, 1.59, 9.24], [1.38, 2.39, 11.46], [4.12, 0.8, 13.7], [2.74, 1.59, 15.96], [-0.02, 4.76, 18.27], [2.76, 3.18, 6.98], [1.38, 3.97, 9.24], [0.0, 4.77, 11.46], [2.74, 3.19, 13.71], [1.36, 3.98, 15.96], [1.38, 2.38, 18.26], [-1.38, 3.97, 31.45], [4.13, 0.79, 30.96], [1.38, 2.38, 30.49], [4.13, 2.38, 28.96], [2.76, 4.76, 28.96], [-0.0, 4.76, 28.96], [1.38, 2.37, 27.32], [-1.38, 3.97, 26.79], [4.13, 0.78, 26.25], [1.38, 0.78, 24.63], [-0.0, 3.17, 24.63], [2.76, 3.17, 24.63], [4.13, 0.78, 23.04], [1.38, 2.37, 22.49], [-1.38, 3.97, 21.88], [1.38, 4.01, 20.39], [2.8, 1.56, 20.39], [-0.04, 1.55, 20.39]], "largest_force_eV_per_A": 0.016}, "run_times": ["structure search with the learned potential PET-MAD and D3 (42 atoms): 84 s on 16 vCPUs (AMD EPYC).", "r²SCAN+rVV10 relaxation of a slab in our DFT code, 7 runs (18 to 42 atoms): 23 to 234 s each on 16 vCPUs (AMD EPYC, Intel Xeon).", "r²SCAN+rVV10 single point of a slab in our DFT code, 7 runs (18 to 42 atoms): 34 to 407 s each on 16 vCPUs (Intel Xeon)."]}